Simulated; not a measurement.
{"formula": "ZnInGaO4", "space_group": "R3m", "property": "doping limits", "method": {"name": "r²SCAN supercells of the charged native defects, at one k-point, corrected for their size, and set against HSE06's band edges, with the energies of some that come near setting a limit from a larger supercell of 175 atoms", "program": "VASP 6.6.1, with our DFT code for the band edges and the permittivity, and pydefect 0.10.1 for the correction", "known_error": "Where two crystals' limits differed by 0.75 eV or more, the one with the lower value had reached the higher measured carrier density in 26 of 26 p-type pairs, mostly against three oxides, and 36 of 47 n-type ones, and in wide gaps the limits can be too hopeful by 0.7 eV or more."}, "notes": ["A limit is the Fermi level at which the first of these native defects costs nothing, and says nothing of whether a dopant dissolves or is shallow.", "The remaining notes are on the crystal's structure and ground state.", "The gap of an oxide of Zn, Cd, In or tetravalent Sn in r²SCAN is often half the real one."], "caution": "Some of these results are doubtful; see the notes after them.", "structure": {"cell": {"a": 3.311, "c": 25.764}, "sites": [["Zn", "3a", 0, 0, 0], ["In", "3a", 0, 0, 0.2157], ["Ga", "3a", 0, 0, 0.4316], ["O", "3a", 0, 0, 0.0977], ["O", "3a", 0, 0, 0.3553], ["O", "3a", 0, 0, 0.5074], ["O", "3a", 0, 0, 0.9235]], "relaxed_in": "r²SCAN", "starting_structure": "a calculated one from the Materials Project"}, "values": {"host_band_gap_eV": 3.01, "p_type_limit_above_valence_band_eV": 2.03, "n_type_limit_below_conduction_band_eV": -0.4, "growth_for_these_limits": "the best for each doping"}, "ground_state": {"method": "r²SCAN", "program": "our DFT code", "energy_above_hull_meV_per_atom": 22, "magnetic_order": "none"}, "notes_on_the_results": {"notes": ["The limits are from vacancies of Zn, In, Ga and O; interstitial Zn, In, Ga and O; the antisites O on Zn, O on Ga, O on In, Zn on O, Ga on O, Ga on Zn, In on O, In on Zn, Zn on Ga, Zn on In, Ga on In and In on Ga. Of the sites of O, only three were calculated. Net charges are in brackets, with any spin. With its electrons paired, each is taken at its usual charges, or, if it has none, at growing charges of both signs, up to one that is too great for it, and beyond 4 only as far as its ions' full charges lead. Unpaired electrons are tried where one of those states has a level for them. A listed state needn't be the defect's stable one anywhere in the gap, and at a high charge may include carriers that the host traps beside it. The supercell has 63 atoms, and its images lie 9.9 Å apart. There, at one mean-value k-point, away from Γ, VASP relaxed 207 defect structures with PBEsol, and then, with r²SCAN, each defect's best at each charge that it held. A relaxation stops, often at its first step in the second functional, once it is predicted to gain under 4 meV more in the first or 8 meV in the second, and that gain is counted. One that runs out of steps may have up to 50 meV left. The size correction (after Kumagai and Oba) uses a static permittivity of 9.4 to 13.0 by axis.", "Aligned by the mean electrostatic potential, HSE06's valence-band top lies 0.96 eV below r²SCAN's, and its conduction-band bottom 0.29 eV above r²SCAN's, whose gap is 1.76 eV with the supercell's settings. The chemical potentials are bounded by the crystal's competing phases, calculated in our DFT code with r²SCAN at 0 K, and by O₂ at 1000 K and 1 bar, with free energies from CODATA and the NIST-JANAF tables. Any lower form of its own formula is ignored. These energies put the crystal 22 meV per atom above its competing phases of other formulas, which is within the functional's error, so it is taken as level with them, which narrows the chemical potentials' range or fixes them.", "With r²SCAN, VASP also relaxed the defects that come within 0.2 eV of setting a limit in a larger supercell, of 175 atoms whose images lie 12.8 Å apart, and corrected them likewise. That changed their energies by 0.00 eV for Ga on Zn (+) and 0.00 eV for Zn on Ga (−). The results include those changes, while the structures and the other defects' energies are the first cell's. The first cell alone gave a p-type limit of 2.03 eV and an n-type limit of −0.40 eV. In our tests, doubling the cell once more moved such defects' pinning levels by 0.03 eV on average, either way, and by 0.16 at most.", "p-type limit: 2.03 eV, counted from the valence-band top into the gap. With the Fermi level there, Ga on Zn (+) costs nothing. This is with chemical potentials, counted from the elements at 0 K, of −2.17 eV for Zn, −2.98 eV for In, −3.76 eV for Ga and −1.10 eV for O, in equilibrium with O₂ gas at 1000 K and 1 bar, solid In₂O₃ from the Materials Project, solid ZnO from the Materials Project and solid ZnGa₂O₄ from the Materials Project.", "In that growth, with the Fermi level at the valence-band top, the formation energies, in the order in which the donors would pin it, are −2.03 eV for Ga on Zn (+), −1.67 eV for In on Zn (+), −1.86 eV for the O vacancy (2+), −0.97 eV for interstitial Zn (2+), −1.02 eV for interstitial Ga (3+), −1.30 eV for Zn on O (4+), −1.09 eV for Ga on O (5+), −0.54 eV for interstitial In (3+), −0.24 eV for Zn on O (3+, spin 1/2), 0.10 eV for In on O (4+, spin 1/2), 0.26 eV for Ga on O (4+, spin 1/2), 0.33 eV for In on O (5+), 0.44 eV for Ga on O (3+), 0.61 eV for In on O (3+), 1.14 eV for Zn on O (2+), 1.18 eV for interstitial Ga (2+, spin 1/2), 2.32 eV for interstitial In (2+, spin 1/2), 3.61 eV for O on Zn (2+, spin 1), 4.92 eV for In on O (2+, spin 1/2), 3.71 eV for interstitial Ga (+), 4.28 eV for O on Zn (+, spin 1/2), 5.46 eV for interstitial In (+), 6.75 eV for O on In (+), 6.84 eV for O on Ga (+, spin 1), 7.06 eV for Ga on O (+) and 8.36 eV for In on O (+). Where a defect costs more at a greater charge, by these energies it never takes that charge with the Fermi level in the gap. Ga on Zn (+) has 4 O at 1.89 Å, where Zn had 4 O at 1.99 Å.", "n-type limit: −0.40 eV, counted from the conduction-band bottom into the gap, and so inside the band. Only with the Fermi level there would Zn on Ga (−) cost nothing. In a gap this wide, the error in that edge leaves it open whether n-type doping is hindered. This is with chemical potentials, counted from the elements at 0 K, of −0.19 eV for Zn, 0.00 eV for In, −0.78 eV for Ga and −3.08 eV for O, in equilibrium with elemental In, solid In₂O₃ from the Materials Project, solid ZnO from the Materials Project and solid ZnGa₂O₄ from the Materials Project.", "In that growth, with the Fermi level at the conduction-band bottom, the formation energies, in the order in which the acceptors would pin it, are 0.40 eV for Zn on Ga (−), 0.92 eV for Zn on In (−), 4.41 eV for the Ga vacancy (3−), 4.93 eV for the In vacancy (3−), 3.56 eV for the Zn vacancy (2−), 4.37 eV for interstitial O (2−), 11.21 eV for O on Ga (5−), 11.63 eV for O on In (5−), 10.39 eV for O on Ga (4−, spin 1/2), 5.35 eV for the Ga vacancy (2−, spin 1/2), 10.91 eV for O on In (4−, spin 1/2), 6.07 eV for the In vacancy (2−, spin 1/2), 9.22 eV for Ga on O (3−), 9.41 eV for O on Ga (3−), 9.88 eV for O on In (3−), 10.06 eV for In on O (3−), 7.69 eV for Ga on O (2−, spin 1/2), 8.27 eV for O on Zn (2−), 9.18 eV for In on O (2−, spin 1/2), 9.63 eV for O on Ga (2−, spin 1/2), 4.84 eV for the Zn vacancy (−, spin 1/2), 9.93 eV for O on In (2−, spin 1/2), 5.20 eV for interstitial O (−, spin 1/2), 6.94 eV for Ga on O (−), 7.44 eV for In on O (−), 8.78 eV for O on Zn (−, spin 1/2), 10.29 eV for O on Ga (−) and 10.98 eV for O on In (−). Where a defect costs more at a greater charge, by these energies it never takes that charge with the Fermi level in the gap. Zn on Ga (−) has 5 O at 2.00 to 2.07 Å, where Ga had 5 O at 1.91 to 1.97 Å.", "HSE06 often falls short in a gap this wide. DD-RSH-CAM, a hybrid whose exact exchange follows the crystal's screening in r²SCAN, puts the band edges 4.4 eV apart, by our DFT code and without spin–orbit coupling. In oxides that is often 0.5 eV or more too wide. With its edges in place of HSE06's, the same defects would give a p-type limit of 3.21 eV and an n-type limit of −0.18 eV. In our tests on four oxides and nitrides, published n-type limits lay within about 0.2 eV of DD-RSH-CAM's, and three p-type ones between the two hybrids'.", "O on Zn (4+), O on Zn (3+), O on Ga (3+), O on Ga (2+), O on In (3+) and O on In (2+) are left out, since each doesn't hold that charge here, and takes electrons from the valence band or from distant atoms. Ga on O (2+), O on Zn (4−), O on Zn (3−), Zn on O (2−), Zn on O (−), Ga on Zn (−), Ga on In (2−), Ga on In (−), In on Zn (−), In on Ga (2−) and In on Ga (−) are left out, since each doesn't hold that charge here, and gives electrons to the conduction band or to distant atoms. Whether a defect holds a charge was tested only in PBEsol or r²SCAN, so a state that is left out might be held with the Fermi level between r²SCAN's band edge and HSE06's. The n-type limit lies beyond r²SCAN's own band edge, so such a state could pin the Fermi level sooner. A hole or an electron in a wide orbital that is made of a band's own states is taken to move with that band's edge from r²SCAN to HSE06. The formation energies above include that change, which is 0.59 eV for interstitial In (+), 0.29 eV for interstitial In (2+, spin 1/2), 0.96 eV for O on Ga (+, spin 1), 0.59 eV for In on O (+), 0.29 eV for In on O (2+, spin 1/2), 0.59 eV for Ga on O (−), 0.59 eV for In on O (−) and 0.59 eV for In on O (2−, spin 1/2)."]}, "run_times": {"this_property": ["Our DFT code, r²SCAN single point (7 atoms, 121 k-points): 4 s on 4 vCPUs (AMD EPYC).", "Our DFT code, HSE06 single point with band energies (7 atoms, 121 k-points, bands at 3 k-points): 31 s on 16 vCPUs (AMD EPYC).", "Our DFT code, r²SCAN single point with band energies (7 atoms, 432 k-points, bands at 4 k-points): 5 s on 4 vCPUs (AMD EPYC).", "Our DFT code, r²SCAN DFPT Γ-point phonons, permittivity and Born charges with their ground state (7 atoms, 256 k-points, 256-point k-mesh for the density and further k-points of its own for the field's response): 15 s on 16 vCPUs (AMD EPYC).", "pydefect, finite-size charge corrections, 265 runs: 1 to 3 s each on 4 vCPUs, summing to 9.3 min.", "Our DFT code, r²SCAN DFPT permittivity and Born charges with their ground state (7 atoms, 256 k-points, 256-point k-mesh for the density and further k-points of its own for the field's response): 12 s on 16 vCPUs (AMD EPYC).", "Our DFT code, RPA@r²SCAN dielectric matrix at one q-point with its ground state (7 atoms, 16 k-points, 732 empty bands, 150 eV screening cutoff): 9 s on 4 vCPUs (AMD EPYC).", "Our DFT code, DD-RSH-CAM single point (7 atoms, 121 k-points): 15 s on 16 vCPUs (AMD EPYC).", "Our DFT code, DD-RSH-CAM's screened stand-in single point with band energies (7 atoms, 121 k-points, bands at 3 k-points): 36 s on 16 vCPUs (AMD EPYC).", "Its runs, timed or not, include those on the perfect crystal, and any on an element, but not those behind its hull of competing phases."]}}